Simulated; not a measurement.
{"formula": "Mn2O3F", "space_group": "C2", "property": "Bader charges", "method": {"name": "r²SCAN+U (U = 1.7 eV on Mn), with Bader's analysis of the density", "program": "our DFT code", "known_error": "In our tests on over 100 crystals, our DFT code's and VASP's mean charges of an element differed by 0.01 e in the median, and by about 0.3 e at most, in perchlorates, where our DFT code's match a calculation with all the electrons."}, "notes": ["Sites are numbered by element in the order of the structure's list, and are given only where an element's atoms differ by 0.05 e or more.", "A Bader charge is not an oxidation state: in a salt it's usually smaller, and in an alloy it also counts how the atoms share the space.", "Our own script averages the atoms' charges, and gives any maximum of the density on a bond between two like atoms of a non-metal or metalloid to those atoms.", "Electrons between the atoms, as in an electride, count as an atom's unless the density has a maximum there.", "The remaining notes are on the crystal's structure and ground state.", "r²SCAN+U can choose the wrong magnetic order, or give one to a crystal that really has none."], "caution": "The crystal's structure or ground state is in some doubt; see the notes after the results.", "values": {"mean_charges_e": {"Mn": 1.98, "O": -1.07, "F": -0.75}, "charges_of_unlike_sites_e": {"Mn1": 2.04, "Mn2": 2.01, "Mn3": 1.91, "Mn4": 1.97, "Mn5": 2.03, "O1": -1.1, "O2": -1.01, "O3": -1.07, "O4": -1.09, "O5": -1.08, "O6": -1.08, "O7": -1.06}, "mean_basin_volumes_Å3": {"Mn": 7.2, "O": 11.6, "F": 11.1}}, "structure": {"cell": {"a": 8.596, "b": 6.525, "c": 8.621, "beta": 92.65}, "sites": [["Mn", "2a", 0, 0, 0], ["Mn", "2b", 0, 0.4551, 0.5], ["Mn", "4c", 0.1248, 0.4711, 0.1244], ["Mn", "4c", 0.1256, 0.9884, 0.6261], ["Mn", "4c", 0.2496, 0.4519, 0.7491], ["O", "2a", 0, 0.2853, 0], ["O", "2b", 0, 0.1677, 0.5], ["O", "4c", 0.0275, 0.9764, 0.2223], ["O", "4c", 0.0285, 0.4643, 0.7202], ["O", "4c", 0.2221, 0.9786, 0.0304], ["O", "4c", 0.2226, 0.463, 0.526], ["O", "4c", 0.2476, 0.6627, 0.2506], ["F", "2a", 0, 0.6999, 0], ["F", "2b", 0, 0.7764, 0.5], ["F", "4c", 0.2399, 0.7573, 0.7424]], "relaxed_in": "r²SCAN+U (U = 1.7 eV on Mn)", "starting_structure": "a calculated one from the Materials Project"}, "ground_state": {"method": "r²SCAN+U", "program": "our DFT code", "energy_above_hull_meV_per_atom": 44, "magnetic_order": "ferromagnetic", "kind_of_order_is_decided_in_this_method": false}, "notes_on_the_results": {"notes": ["The remaining notes are on the crystal's structure and ground state.", "Another structure of this formula, one from the Materials Project in space group Amm2, lies 10 meV per atom below the crystal.", "The crystal comes out as a metal with its U, which suits insulators: a U favours moments, and an order of charges or orbitals that would open a gap can be missed."]}, "run_times": {"this_property": ["Our DFT code, r²SCAN+U single point with Bader charges (24 atoms, 360 k-points, spin-polarised): 2.9 min on 16 vCPUs (Intel Xeon)."]}}